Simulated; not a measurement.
{"formula": "RbCd(CO3)F", "space_group": "P-6m2", "property": "Seebeck coefficient against doping and temperature", "of": {"carriers": "holes"}, "method": {"name": "Boltzmann equation at a constant relaxation time, on r²SCAN's bands with spin–orbit coupling", "program": "The DFT code and BoltzTraP2 26.3.1", "known_error": "In our only tests with gaps over 1 eV in r²SCAN, on three oxides and TiCoSb, whose gaps reach 2.2 eV, it fell short of all 14 measured coefficients, typically by a third."}, "notes": ["BoltzTraP2 interpolated the bands from 98 k-points that symmetry leaves distinct, and misses further points near the edges by about 1 meV.", "Each mass is that of one parabolic band with as many holes and the same conductivity or Seebeck coefficient.", "While one sign of carrier conducts, the coefficient depends on how the relaxation time changes with energy, and not on its length. The second set of values has scattering in proportion to the density of states, which in doped crystals missed measurements by more, nearly always falling short, and sometimes had the wrong sign.", "Doping only moves the Fermi level in the static crystal's bands, which is crude at 10²¹ per cm³. Phonon drag and polarons are left out, and whether the crystal can be so doped or so heated isn't calculated.", "The remaining notes are on the crystal's structure and ground state.", "The gap of an oxide of Zn, Cd, In or tetravalent Sn in r²SCAN is often half the real one."], "caution": "Some of these results are doubtful; see the notes after them.", "structure": {"cell": {"a": 5.086, "c": 4.561}, "sites": [["Rb", "1a", 0, 0, 0], ["Cd", "1d", "1/3", "2/3", 0.5], ["C", "1f", "2/3", "1/3", 0.5], ["O", "3k", 0.8122, 0.1878, 0.5], ["F", "1c", "1/3", "2/3", 0]], "relaxed_in": "r²SCAN", "starting_structure": "a calculated one from the Materials Cloud three-dimensional crystals database, as copied in the data set Massive Atomic Diversity"}, "values": {"net_doping_per_cm3": [1e+18, 1e+19, 1e+20, 1e+21], "seebeck_coefficient_microvolt_per_K": {"300 K": [779, 581, 383, 196], "600 K": [860, 661, 463, 267], "900 K": [876, 678, 480, 280]}, "seebeck_coefficient_with_scattering_by_density_of_states_microvolt_per_K": {"300 K": [744, 545, 348, 160], "600 K": [856, 658, 460, 270], "900 K": [893, 695, 496, 299]}, "seebeck_coefficient_by_axis_microvolt_per_K": {"a": {"300 K": [779, 581, 383, 196], "600 K": [860, 661, 463, 267], "900 K": [876, 678, 480, 280]}, "c": {"300 K": [704, 507, 313, 166], "600 K": [921, 722, 526, 347], "900 K": [993, 794, 596, 400]}}, "conductivity_over_relaxation_time_1e18_per_ohm_m_s": {"300 K": [0.0038, 0.038, 0.38, 3.6], "600 K": [0.0034, 0.034, 0.34, 3.4], "900 K": [0.0031, 0.031, 0.31, 3.1]}, "conductivity_over_relaxation_time_by_axis_1e18_per_ohm_m_s": {"a": {"300 K": [0.0057, 0.057, 0.56, 5.4], "600 K": [0.0051, 0.051, 0.51, 5.0], "900 K": [0.0047, 0.047, 0.47, 4.6]}, "c": {"300 K": [1.6e-06, 1.6e-05, 0.00015, 0.001], "600 K": [1.2e-06, 1.2e-05, 0.00012, 0.0012], "900 K": [1.7e-06, 1.7e-05, 0.00018, 0.0018]}}, "fermi_level_below_the_valence_band_top_eV": {"300 K": [-0.18, -0.12, -0.06, 0.01], "600 K": [-0.4, -0.29, -0.17, -0.04], "900 K": [-0.65, -0.47, -0.29, -0.1]}, "conductivity_mass_in_electron_masses": {"300 K": [7.4, 7.5, 7.5, 7.9], "600 K": [8.3, 8.3, 8.3, 8.4], "900 K": [9.0, 9.0, 9.0, 9.1]}, "seebeck_mass_in_electron_masses": {"300 K": [9.1, 9.1, 9.1, 9.3], "600 K": [8.5, 8.5, 8.5, 8.4], "900 K": [6.5, 6.5, 6.4, 6.2]}, "highest_power_factor_over_relaxation_time_1e10_W_per_m_K2_s": {"300 K": 14, "600 K": 24, "900 K": 24}, "doping_at_that_power_factor_per_cm3": {"300 K": 1e+21, "600 K": 1e+21, "900 K": 1e+21}, "seebeck_coefficient_at_that_power_factor_microvolt_per_K": {"300 K": 196, "600 K": 267, "900 K": 280}, "gap_of_these_bands_eV": 2.43}, "ground_state": {"method": "r²SCAN", "program": "dft", "energy_above_hull_meV_per_atom": 43, "magnetic_order": "none"}, "notes_on_the_results": {"notes": ["The holes are so heavy that they may hop rather than move in bands, which the calculation assumes.", "The bands have a gap of 2.43 eV, against a gap of 2.43 eV without spin–orbit coupling.", "Within 0.3 eV of their top, the valence bands have maxima at A (one valley). Valleys with a barrier of under 15 meV between them count as one.", "The values without an axis are for grains of all orientations side by side. It can conduct under 5% as well along c as it does at best, so the coefficient there is of little use.", "The highest power factor is sought among the dopings of 10¹⁷ to 10²¹ per cm³ that give the coefficient the carriers' own sign, and leave the Fermi level within 0.5 eV of the gap. At 300, 600 and 900 K it is still rising at one of those limits.", "The remaining notes are on the crystal's structure and ground state.", "The crystal lies 43 meV per atom above another structure of this formula, a measured one (COD 4003214) in space group P-6c2."]}, "run_times": {"this_property": ["r²SCAN+SOC single point with band energies, 2 runs (7 atoms, 5×5×5 k-mesh): 8 s (bands at 50 k-points) and 14 s (bands at 67 k-points) on 16 vCPUs (Intel Xeon).", "r²SCAN+SOC single point with band energies (7 atoms, 5×5×5 k-mesh, bands at 13 k-points): 16 s on 4 vCPUs (Intel Xeon).", "BoltzTraP2, band interpolation and Boltzmann transport (7 atoms, 6 bands, 98 irreducible k-points): 6 s on 4 vCPUs (AMD EPYC).", "BoltzTraP2, band interpolation and search for valleys (7 atoms, 6 bands, 98 irreducible k-points): 3 s on 4 vCPUs (AMD EPYC).", "Together these used 7.5 vCPU-minutes."]}}